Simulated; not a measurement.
{"formula": "C4H20FO4P", "space_group": "I4_1/a", "property": "band gap under pressure", "method": {"name": "r²SCAN+rVV10, from cells of slightly less and more volume with the shape and atoms relaxed, at 0 K", "program": "dft", "known_error": "In our tests of r²SCAN on nine mostly stiff crystals without moments, the gap's dE/d ln V was on average 1.0 eV from the measured one and its dE/dP 7 meV per GPa, though a soft crystal's error per GPa can be many times that."}, "notes": ["Its molecules, chains or layers are only weakly bound to one another, so the modulus, and any slope per GPa, is rough.", "The remaining notes are on the crystal's structure and ground state.", "In a crystal of molecules, the gap in r²SCAN+rVV10 was typically 35 to 45% narrower than by G₀W₀ in our tests."], "values": {"gap_slope_with_pressure_meV_per_GPa": 188, "gap_slope_with_log_volume_eV": -3.54, "least_direct_gap_slope_with_log_volume_eV": -3.89, "hydrostatic_bulk_modulus_GPa": 18.9}, "structure": {"origin_choice": 2, "cell": {"a": 10.748, "c": 7.858}, "sites": [["C", "16f", 0.0888, 0.1476, 0.9937], ["H", "16f", 0.0272, 0.1021, 0.9026], ["H", "16f", 0.0483, 0.4086, 0.3248], ["H", "16f", 0.091, 0.3685, 0.6612], ["H", "16f", 0.1339, 0.0784, 0.0744], ["H", "16f", 0.1577, 0.4917, 0.596], ["P", "4a", 0, 0.25, 0.125], ["O", "16f", 0.1424, 0.4399, 0.6969], ["F", "4b", 0, 0.25, 0.625]], "relaxed_in": "r²SCAN+rVV10", "starting_structure": "a measured one from the Crystallography Open Database"}, "ground_state": {"method": "r²SCAN+rVV10", "program": "dft", "energy_above_hull_meV_per_atom": 52, "band_gap_eV": 6.61, "magnetic_order": "none"}, "notes_on_the_results": {"notes": ["With 2% less and more volume (steps of 0.02 in ln V), and the shape and atoms relaxed, the pressure changes by +0.40 and −0.36 GPa, which is a bulk modulus of 18.9 GPa. Each 1% of volume changes a by 0.33% and c by 0.33%.", "The r²SCAN+rVV10 gap changes by +72 meV when squeezed and by −70 meV when stretched, so dE/d ln V is −3.54 eV and dE/dP is 187.8 meV per GPa.", "The least direct gap changes by +80 meV when squeezed and by −76 meV when stretched, so its dE/d ln V is −3.89 eV and its dE/dP is 206.3 meV per GPa.", "The remaining notes are on the crystal's structure and ground state.", "Its volume ends 9% smaller than in the measured structure from which it began. The calculation leaves out thermal and zero-point expansion."]}, "run_times": {"this_property": ["r²SCAN+rVV10 relaxation in a fixed cell, 5 runs (60 atoms, 96 k-points): from 10 s (1 step) to 34 s (6 steps) on 16 vCPUs, summing to 1.9 min.", "r²SCAN+rVV10 single point with band energies, 3 runs (60 atoms, 3×3×3 k-mesh, bands at 32 k-points): 6 to 10 s each on 16 vCPUs (AMD EPYC), summing to 24 s.", "Together these used 37 vCPU-minutes."]}}